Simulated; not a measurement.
{"formula": "RbLiCN2", "space_group": "P2/c", "property": "refractive index and optical absorption", "method": {"name": "r²SCAN by independent particles, moved to HSE06's gap, without excitons, local fields, phonons or spin–orbit coupling", "program": "dft", "known_error": "In our tests on 54 crystals with direct gaps over 1.2 eV, it missed the refractive index measured below the gap by 3% on average, while Abbe numbers were about a quarter too high, and absorption near the edge was often only half the measured."}, "notes": ["Local fields, which are strong in a molecule or a molecular ion, would lower the index most along its bonds, and can halve the birefringence.", "Coordinates of k are in the reciprocal axes of the conventional cell.", "The remaining notes are on the crystal's structure and ground state.", "The gap in r²SCAN is typically 20 to 30% too narrow, by our tests."], "values": {"refractive_index_at_long_wavelengths": 1.77, "electronic_permittivity": 3.12, "refractive_index_at_589_nm": 1.8, "refractive_index_at_589_nm_by_polarisation": {"along c": 1.6, "perpendicular to the bc plane": 1.87, "along b": 1.91}, "birefringence_at_long_wavelengths": 0.283, "birefringence_at_589_nm": 0.308, "abbe_number": 32, "onset_of_direct_absorption_at_1_per_μm_eV": 5.26, "onset_above_band_gap_eV": 0.69, "onset_of_direct_absorption_at_10_per_μm_eV": 5.71, "direct_absorption_at_589_nm_per_μm": 0, "efficiency_of_an_ideal_solar_cell_0.5_μm_thick_by_direct_absorption_percent": 0.0}, "structure": {"cell": {"a": 5.859, "b": 4.453, "c": 5.943, "beta": 107.92}, "sites": [["Rb", "2e", 0, 0.2381, 0.25], ["Li", "2f", 0.5, 0.9879, 0.25], ["C", "2b", 0.5, 0.5, 0], ["N", "4g", 0.3582, 0.287, 0.9604]], "relaxed_in": "r²SCAN", "starting_structure": "a calculated one from the Alexandria database"}, "ground_state": {"method": "r²SCAN", "program": "dft", "energy_above_hull_meV_per_atom": 47, "magnetic_order": "none"}, "notes_on_the_results": {"notes": ["Every transition is moved up by 0.73 eV, which makes the least direct gap 5.07 eV, as in HSE06. The band gap in HSE06 is 4.57 eV, and without phonons nothing is absorbed between the two.", "The transition across r²SCAN's least direct gap, at a point near k = (0.13, 0.5, −0.43), is weak: its Kane energy 2|p|²/m is 0.01 eV, as a mean over polarisations. The first transition at that point whose mean Kane energy is 1 eV or more lies 0.67 eV higher.", "Some polarisation reaches 1 per μm at 5.21 eV, and at 5.53 eV all of them do, a spread of 0.32 eV. The first polarisation lies at 9° from a and the last at 4° from c, 68° apart.", "Up to 12 eV, the mean ε₂, smoothed by 0.1 eV, has a peak of 4.0 at 7.1 eV.", "The onsets share the error of HSE06's gap. In our tests on crystals other than halides to which it gave 4 to 6 eV, HSE06 missed 14 measured band gaps by 0.4 eV on average, nearly always too narrow, and 28 edges of absorption by as much, either way."]}, "run_times": {"this_property": ["HSE06 single point with band energies (10 atoms, 50 k-points, bands at 6 k-points): 12 s on 16 vCPUs (Intel Xeon).", "r²SCAN single point with independent-particle optics (10 atoms, 120 k-points, 60-point k-mesh for the optics, 58 bands, k·p interpolation between the k-points): 47 s on 4 vCPUs (Intel Xeon).", "r²SCAN single point with independent-particle optics (10 atoms, 120 k-points, 1 k-point for the optics, 19 empty bands): 16 s on 4 vCPUs (Intel Xeon).", "Together these used 7.4 vCPU-minutes."]}}